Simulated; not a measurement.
{"formula": "NaMgF3", "space_group": "Pnma", "property": "relaxed structure and ground state", "method": {"name": "PBE0", "program": "dft", "in_general": "The crystal is relaxed with density functional theory in a plane-wave PAW code, using PBE0, a hybrid functional with a quarter of exact exchange, with spin. DFT starts from a learned potential's guess (PET-MAD or PET-OMat) where that lies near the starting structure, and from the starting structure too where the guess goes far. A few collinear magnetic orders are tried wherever a moment survives, and the relaxation keeps the starting symmetry unless such an order lowers it. All this is at 0 K, for perfectly ordered crystals, without zero-point energy, spin–orbit coupling, a Hubbard U or long-range dispersion forces. Here r²SCAN relaxes each crystal first and searches its magnetic orders. PBE0 then relaxes it again on a coarser k-mesh, and its energy is corrected to the usual mesh by the change that r²SCAN shows between the two. In HSE06, where we tested it, that leaves an error of about 2 meV per atom in an insulator, and up to 20 in a metal. Where both functionals give a crystal no moments and a gap of over 0.15 eV, and r²SCAN shows that the coarser mesh displaces its structure, that is corrected in the same way."}, "values": {"volume_Å3_per_atom": 11.32, "density_g_per_cm3": 3.06, "formation_energy_eV_per_atom": -3.38, "band_gap_eV": 10.02, "least_direct_gap_eV": 10.02, "magnetic_order": "none"}, "structure": {"cell": {"a": 5.506, "b": 7.675, "c": 5.358}, "sites": [["Na", "4c", 0.049, 0.25, 0.4882], ["Mg", "4a", 0, 0, 0], ["F", "4c", 0.4706, 0.25, 0.5918], ["F", "8d", 0.2042, 0.5479, 0.7017]], "relaxed_in": "PBE0", "starting_structure": "a measured one from the Crystallography Open Database", "before_relaxation": {"space_group": "Pnma", "cell": {"a": 5.489, "b": 7.669, "c": 5.362}, "sites": [["Na", "4c", 0.044, 0.25, 0.4906], ["Mg", "4a", 0, 0, 0], ["F", "4c", 0.4727, 0.25, 0.5863], ["F", "8d", 0.2041, 0.547, 0.703]]}}, "measured": ["Measured at 300 K: a = 5.489 Å, b = 7.669 Å and c = 5.362 Å (Mitchell et al., Physics and Chemistry of Minerals, 2007; COD 9010943). The relaxed volume is 0.3% larger. In the measured cell, the relaxed fractional coordinates put every atom within 0.04 Å of its measured place."], "notes_on_the_results": {"notes": ["Relaxed NaMgF₃: space group Pnma, 20 atoms in the primitive cell, 11.32 Å³ per atom, 3.06 g/cm³", "Neighbours: Na has 8 F at 2.29 to 2.70 Å [1 more F at 3.14 Å]. Mg has 6 F at 1.99 Å [MgF₆ octahedron]. F1 has 2 Mg at 1.99 Å (150° apart) and 2 Na at 2.29 and 2.39 Å. F2 has 2 Mg at 1.99 Å (150° apart) and 3 Na (1 at 2.32, 1 at 2.57 and 1 at 2.70 Å). The shortest Na–Mg distance is 3.14 Å, Na–Na 3.75 Å and Mg–Mg 3.84 Å.", "Formation energy: −3.380 eV per atom, from bcc Na (space group Im-3m), hcp Mg (space group P6_3/mmc) and F₂ molecules.", "Magnetism: no moments.", "r²SCAN had relaxed the crystal to 11.11 Å³ per atom.", "Band gap (PBE0): 10.02 eV, direct, at Γ. On this structure r²SCAN's gap is 7.90 eV, and direct."]}, "run_times": {"this_calculation": ["The learned potential PET-MAD, first guess at the structure, which DFT may not use (20 atoms): 10 s on 4 vCPUs (AMD EPYC).", "r²SCAN single point, 4 runs (20 atoms): from 13 s (18 k-points) to 50 s (200 k-points) on 4 vCPUs (Intel Xeon), summing to 1.8 min.", "r²SCAN relaxation (20 atoms, 36 k-points, 4 steps): 14 s on 4 vCPUs (Intel Xeon).", "PBE0 relaxation (20 atoms, 18 k-points, 6 steps): 20 s on 16 vCPUs (AMD EPYC).", "r²SCAN single point with band energies (20 atoms, 36 k-points, bands at 72 k-points): 5 s on 16 vCPUs (AMD EPYC).", "r²SCAN single point with band energies (20 atoms, 36 k-points, bands at 5 k-points): 9 s on 4 vCPUs (Intel Xeon).", "PBE0 single point (20 atoms, 24 k-points): 10 s on 16 vCPUs (AMD EPYC).", "Together these used 19 vCPU-minutes."]}}